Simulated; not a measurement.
{"formula": "Zr5InBi3", "space_group": "P6_3/mcm", "property": "plasma frequency and Fermi velocity", "method": {"name": "r²SCAN", "program": "The DFT code and BoltzTraP2 26.3.1", "known_error": "In our tests on 28 metals, its plasma frequencies missed the measured ones by 13% in the median and were mostly too high, most of all in the magnets Fe and FeSn, at 1.7 and 2.6 times the measured."}, "notes": ["BoltzTraP2 interpolated the bands from 768 irreducible k-points. The sums over the Fermi surface are at 300 K, without spin–orbit coupling. The plasma frequency is Drude's, unscreened. All electrons are taken to have one mean free path λ, which isn't calculated. Correlations that make electrons heavier are left out."], "values": {"plasma_frequency_eV": 2.14, "rms_fermi_velocity_1e5_m_per_s": 3.2, "resistivity_times_mean_free_path_1e-16_ohm_m2": 36.9, "lowest_plasma_frequency_eV": 2.09, "highest_plasma_frequency_eV": 2.22, "resistivity_times_mean_free_path_along_best_axis_1e-16_ohm_m2": 35.3, "resistivity_times_mean_free_path_along_worst_axis_1e-16_ohm_m2": 37.7}, "structure": {"cell": {"a": 8.961, "c": 5.986}, "sites": [["Zr", "4d", "1/3", "2/3", 0], ["Zr", "6g", 0.2791, 0, 0.25], ["In", "2b", 0, 0, 0], ["Bi", "6g", 0.6156, 0, 0.25]], "relaxed_in": "r²SCAN", "starting_structure": "a calculated one from the Open Quantum Materials Database"}, "ground_state": {"method": "r²SCAN", "program": "dft", "energy_above_hull_meV_per_atom": 0, "magnetic_order": "none"}, "notes_on_the_results": {"notes": ["The plasma frequency is 2.09 eV in the ab plane and 2.22 along c, with a root mean square of 2.14. On their own k-mesh, these sums have 0.39 states per eV and atom at the Fermi level.", "The resistivity times λ is 37.7 × 10⁻¹⁶ Ω m² in the ab plane and 35.3 along c, with a harmonic mean of 36.9.", "The remaining notes are on the crystal's structure and ground state.", "Spin–orbit coupling takes the ground state's density of states at the Fermi level from 0.41 to 0.31 per eV per atom."]}, "run_times": {"this_property": ["r²SCAN single point with band energies, 9 runs (18 atoms, 175 k-points): from 13 s (bands at 30 k-points) to 76 s (bands at 768 k-points) on 16 vCPUs (AMD EPYC), summing to 6.3 min.", "BoltzTraP2, band interpolation and Boltzmann transport, 5 runs (18 atoms): from 3 s (9 bands, 30 irreducible k-points) to 9 s (9 bands, 768 irreducible k-points) on 4 vCPUs (AMD EPYC), summing to 23 s.", "Together these used 1.7 vCPU-hours."]}}